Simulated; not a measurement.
{"material": "amorphous SiO₂", "defect": "As in place of Si", "method": "These results are calculated by density functional theory, in the hybrid HSE06 unless a key names another functional. The film is modelled by 6 periodic cells, with no surface, which were chosen from 12 for a low energy, a wide gap and few dangling bonds. First the learned potential PET-MAD-S 1.6 quenched them from the melt at about 80 K/ps, with springs to keep hot anions from pairing. r²SCAN then aged each by keeping whichever of over 100 local disturbances lowered it, and r²SCAN+rVV10 relaxed it to zero stress. Plain r²SCAN then relaxed its atoms once more. Each site is a random Si atom of a cell. The film only relaxes about the defect, and isn't melted or annealed with it, so an impurity that was there during growth may be bonded otherwise. Our plane-wave PAW DFT code relaxed each charge at fixed volume and spin, first in r²SCAN (500 eV) from distorted starts and from the neighbouring charges' structures, and then in HSE06 (450 eV) from the best of those, at the k-point (¼, ¼, ¼), with Γ too for the band edges. Spin–orbit coupling and zero-point motion are left out. Charged cells have Kumagai and Oba's correction, and vertical levels that of Gake et al., both in our own code, with the film's dielectric constants from perturbation theory in r²SCAN, at Γ in one to three of its cells.", "known_error": "In our tests, mostly on vacancies, H and main-group guests in oxides and nitrides, a site's thermodynamic level in HSE06 moved by 0.05 eV in VASP at the same structures (root mean square), by 0.2 in a cell four times as large, and by 0.2 with 60% more starts, which moved a mean of six sites by 0.1. Most hardly moved, and a few by 1 eV or more. Those starts moved HSE06's vertical levels by 0.4 eV, and formation energies in both HSE06 and r²SCAN by 0.2, apart from two sites in Si₃N₄. Where we compared them, HSE06's gaps of such cells lay from about 1.5 eV under measured ones (SiO₂ and AlN) to about 1 over (Nb₂O₅), so whether a level near an edge is in a real film's gap isn't settled.", "check_against_measurements": "In HSE06, eleven vertical levels in amorphous oxides were 0.9 eV from measured absorption, photoemission and detrapping energies (root mean square), which misses our bar of 0.6, though an absorption also has the attraction that these leave out. The error in a change was 1.2 eV, against 2.1 for predicting none. HSE06's thermodynamic levels in two silicate glasses failed against redox potentials in melts: under 80% of pairs were in order, and changes were worse than predicting none. A melt compensates each charge and these cells don't, and the errors follow the defect's charge, by about 1 eV for each unit.", "warnings": ["Some of these results are doubtful; see the notes after them."], "definitions": "A level is the Fermi level at which two relaxed charges are equal in energy, whatever barrier lies between them. A vertical level keeps the atoms of its first charge, and has no attraction between electron and hole. Each method's edges are its own highest filled and lowest empty levels of the same cell with nothing added. They can be tail states, and they and the film's own traps can lie on the miscoordinated atoms that a fast quench leaves. U is the level at which a charge gains an electron less that at which it loses one. It is given only at sites where every carrier is on or beside the defect, and the spin on the As changes in both steps with no bond between anions made or broken, so its mean needn't be the difference of the mean levels. A carrier counts as spread if under about half of it lies in a sphere of 15 atoms' volume. So small a cell can't hold a shallow, hydrogen-like state. A state with no unpaired electron is spin-restricted. Each method has its own state of each charge, which is the lowest that it found, except that one with a spread carrier has to be 0.7 eV lower to count, and one with a carrier trapped elsewhere 0.5 eV. Charges that weren't tried can be lower, as the film itself can trap further carriers. A bond is any contact within 0.45 Å of the covalent radii's sum that no third atom bridges at over 80°. Formation energies have the Fermi level at the method's own valence edge, and exchange atoms with black As and Si. They leave out what the glass itself gained, where undoing the defect shows a gain. If the As held all the change, its formal valence would be the charge plus 4. An atom's spin or share is that in its Voronoi cell.", "charges_tried": ["+1", "0", "−1"], "site": "1 of 6", "place_angstrom": [0.4, 3.55, 4.8], "bonds_of_the_Si_that_was_there_in_r2scan": "O at 1.61, O at 1.61, O at 1.62, O at 1.63 Å", "the_host_cells_atoms_by_number_of_bonds_in_r2scan": {"O": {"2": 72}, "Si": {"4": 36}}, "structure_before_relaxing_made_from_the_r2scan_host": {"lattice_angstrom": [[11.376, -0.183, 0.083], [-0.183, 11.779, 0.377], [0.083, 0.377, 11.96]], "positions_angstrom": {"O1": [1.97, 9.82, 11.91], "O2": [2.3, 9.64, 4.19], "O3": [10.48, 2.21, 10.49], "O4": [1.3, 4.61, 3.98], "O5": [5.87, 3.27, 6.01], "O6": [4.55, 8.43, 3.78], "O7": [4.61, 11.02, 4.01], "O8": [11.03, 9.3, 10.87], "O9": [1.16, 7.24, 3.78], "O10": [1.61, 10.75, 9.49], "O11": [3.93, 6.27, 11.7], "O12": [4.97, 10.13, 6.44], "O13": [10.45, 5.49, 7.13], "O14": [9.49, 6.19, 12.12], "O15": [6.29, 6.56, 4.25], "O16": [8.74, 8.62, 4.32], "O17": [3.85, 6.69, 9.14], "O18": [0.23, 9.35, 2.57], "O19": [5.28, 1.68, 1.22], "O20": [6.49, 10.69, 10.13], "O21": [9.2, 9.83, 6.56], "O22": [8.81, 4.47, 2.39], "O23": [4.32, 10.02, 8.95], "O24": [0.41, 2.1, 4.07], "O25": [6.4, 5.69, 6.76], "O26": [2.71, 11.08, 7.15], "O27": [5.01, 6.68, 1.91], "O28": [6.47, 3.86, 8.61], "O29": [10.86, 10.85, 0.69], "O30": [0.01, 9.15, 5.22], "O31": [6.12, 5.9, 10.27], "O32": [1.33, 6.48, 8.06], "O33": [1.57, 1.25, 7.79], "O34": [4.58, 4.18, 1.63], "O35": [8.68, 10.7, 11.4], "O36": [2.53, 0.57, 12.23], "O37": [7.26, 2.81, 3.79], "O38": [0.4, 1.68, 1.44], "O39": [8.39, 0.94, 9.36], "O40": [8.34, 3.88, 6.79], "O41": [9.13, 7.06, 2.36], "O42": [0.98, 3.34, 6.29], "O43": [11.14, 4.56, 11.08], "O44": [3.51, 9.99, 1.9], "O45": [5.22, 8.38, 10.73], "O46": [10.27, 3.97, 5.01], "O47": [10.62, 11.44, 3.35], "O48": [2.98, 8.46, 7.41], "O49": [6.85, 8.41, 2.46], "O50": [8.49, 4.7, 10.19], "O51": [8.59, 6.02, 5.35], "O52": [1.84, 8.19, 9.87], "O53": [10.85, 8.11, 7.69], "O54": [10.34, 6.46, 9.56], "O55": [6.0, 0.86, 5.24], "O56": [10.48, 1.89, 7.87], "O57": [2.49, 5.82, 1.98], "O58": [6.36, 3.37, 11.1], "O59": [7.77, 2.43, 1.17], "O60": [2.82, 2.29, 1.79], "O61": [9.56, 1.97, 2.91], "O62": [0.11, 10.85, 7.28], "O63": [9.08, 9.69, 2.03], "O64": [10.58, 11.65, 9.97], "O65": [0.95, 3.55, 8.92], "O66": [7.04, 0.82, 11.59], "O67": [11.23, 5.51, 2.11], "O68": [4.67, 2.54, 3.69], "O69": [4.29, 10.86, 11.42], "O70": [7.08, 10.49, 5.05], "O71": [1.66, 2.88, 11.32], "O72": [7.17, 8.11, 6.27], "Si73": [8.43, 8.43, 2.76], "Si74": [10.99, 1.27, 2.9], "Si75": [2.52, 7.44, 8.6], "Si76": [9.83, 5.47, 10.72], "Si77": [10.29, 10.69, 11.25], "Si78": [1.83, 1.63, 0.7], "Si79": [5.08, 9.95, 10.34], "Si80": [6.75, 4.14, 7.05], "Si81": [5.96, 2.37, 4.67], "Si82": [9.43, 4.84, 6.08], "Si83": [3.73, 9.78, 3.46], "Si84": [5.6, 11.08, 5.29], "Si85": [8.33, 2.94, 2.59], "Si86": [7.11, 6.62, 5.65], "Si87": [11.09, 6.58, 8.14], "Si88": [2.96, 10.51, 0.49], "Si89": [1.41, 11.43, 8.04], "Si90": [4.35, 2.66, 2.11], "Si91": [10.75, 9.39, 6.72], "Si92": [0.4, 3.38, 10.44], "Si93": [3.75, 9.9, 7.46], "Si94": [4.8, 6.82, 10.46], "Si95": [1.25, 9.54, 10.5], "Si96": [0.92, 8.83, 3.95], "Si97": [9.98, 1.26, 9.28], "Si98": [6.57, 1.88, 0.26], "Si99": [9.66, 5.68, 1.75], "Si100": [1.19, 5.85, 2.94], "Si101": [0.66, 2.57, 7.66], "Si102": [8.03, 9.31, 5.59], "Si103": [5.67, 7.51, 3.1], "Si104": [7.53, 11.69, 10.82], "Si105": [10.56, 10.31, 2.19], "Si106": [3.94, 5.63, 1.33], "Si107": [6.88, 4.48, 10.05], "As108": [0.4, 3.55, 4.8]}}, "gap_in_hse06_ev": 7.56, "gap_in_r2scan_ev": 6.42, "levels": [{"charges": "+1/0", "above_valence_edge_in_hse06_ev": 3.9, "below_conduction_edge_in_hse06_ev": 3.66, "above_valence_edge_in_r2scan_ev": 2.85}, {"charges": "0/−1", "above_valence_edge_in_hse06_ev": 3.95, "below_conduction_edge_in_hse06_ev": 3.61, "above_valence_edge_in_r2scan_ev": 3.03}], "vertical_levels": [{"from_charge": "+1", "to_charge": "0", "above_valence_edge_in_hse06_ev": 6.49, "below_conduction_edge_in_hse06_ev": 1.07}, {"from_charge": "0", "to_charge": "+1", "above_valence_edge_in_hse06_ev": 1.03, "below_conduction_edge_in_hse06_ev": 6.53}, {"from_charge": "0", "to_charge": "−1", "above_valence_edge_in_hse06_ev": 5.84, "below_conduction_edge_in_hse06_ev": 1.72}, {"from_charge": "−1", "to_charge": "0", "above_valence_edge_in_hse06_ev": 2.39, "below_conduction_edge_in_hse06_ev": 5.17}], "u_by_charge_in_hse06_ev": {"0": 0.05}, "states_in_hse06": [{"charge": "+1", "unpaired_electrons": 0, "lowest_of_the_charges_tried_at_fermi_levels": "below 3.90 eV", "formation_energy_in_r2scan_ev": 3.95, "correction_included_in_hse06_ev": 0.5, "bonds_of_the_added_As": "O at 1.67, O at 1.67, O at 1.68, O at 1.69 Å", "unpaired_electrons_tried_in_either_method": [0], "starts": {"HSE06": 1, "r²SCAN": 8}, "largest_force_ev_per_angstrom": 0.022, "relaxed_positions_of_atoms_that_moved_over_0.15_angstrom": {"O22": [8.66, 4.49, 2.31], "O47": [10.46, 11.47, 3.34], "O59": [7.83, 2.27, 1.21], "O61": [9.68, 2.17, 2.95], "O67": [11.15, 5.36, 2.15]}}, {"charge": "0", "unpaired_electrons": 1, "carriers": "on or beside the defect", "lowest_of_the_charges_tried_at_fermi_levels": "above 3.90 eV and below 3.95 eV", "formation_energy_in_r2scan_ev": 6.8, "bonds_of_the_added_As": "O at 1.73, O at 1.74, O at 1.82, O at 1.94 Å", "atoms_with_most_spin": [{"atom": "As108", "spin": 0.36}, {"atom": "O24", "spin": 0.3, "from_the_added_atom_angstrom": 1.9, "bonds": "Si at 1.63, As at 1.94 Å"}, {"atom": "O4", "spin": 0.22, "from_the_added_atom_angstrom": 1.8, "bonds": "Si at 1.63, As at 1.82 Å"}], "unpaired_electrons_tried_in_either_method": [1], "starts": {"HSE06": 1, "r²SCAN": 15}, "largest_force_ev_per_angstrom": 0.031, "relaxed_positions_of_atoms_that_moved_over_0.15_angstrom": {"O3": [10.28, 2.24, 10.5], "O4": [1.25, 5.04, 4.3], "O9": [1.12, 7.46, 3.45], "O18": [0.22, 9.72, 2.59], "O22": [8.63, 4.43, 2.2], "O24": [0.03, 1.6, 4.56], "O27": [4.83, 6.69, 2.04], "O29": [10.7, 10.98, 0.66], "O37": [7.46, 2.65, 3.82], "O38": [0.72, 1.13, 1.99], "O41": [9.09, 6.94, 2.47], "O42": [0.98, 3.46, 6.42], "O47": [9.93, 11.46, 3.29], "O57": [2.39, 5.66, 1.98], "O58": [6.53, 3.37, 11.17], "O59": [7.88, 2.11, 1.24], "O61": [9.92, 2.3, 2.74], "O63": [9.07, 9.47, 1.82], "O65": [0.99, 3.36, 9.11], "O67": [11.15, 5.37, 2.2], "O68": [4.84, 2.61, 3.64], "O71": [1.31, 2.73, 11.67], "Si74": [10.9, 1.08, 3.13], "Si78": [1.86, 1.48, 0.91], "Si92": [0.27, 3.29, 10.57], "Si96": [0.91, 9.0, 3.86], "Si105": [10.35, 10.39, 2.13]}}, {"charge": "−1", "unpaired_electrons": 0, "carriers": "on or beside the defect", "lowest_of_the_charges_tried_at_fermi_levels": "above 3.95 eV", "formation_energy_in_r2scan_ev": 9.83, "correction_included_in_hse06_ev": 0.35, "bonds_of_the_added_As": "O at 1.79, O at 1.79, O at 1.83 Å", "unpaired_electrons_tried_in_either_method": [0, 2], "starts": {"HSE06": 1, "r²SCAN": 27}, "largest_force_ev_per_angstrom": 0.019, "relaxed_positions_of_atoms_that_moved_over_0.15_angstrom": {"O3": [10.23, 2.22, 10.52], "O4": [1.29, 5.16, 4.36], "O9": [1.09, 7.55, 3.4], "O13": [10.41, 5.43, 7.28], "O16": [8.74, 8.75, 4.17], "O18": [0.3, 9.84, 2.58], "O20": [6.42, 10.69, 9.98], "O22": [8.73, 4.3, 2.17], "O24": [-0.11, 1.0, 4.68], "O29": [10.71, 10.94, 0.55], "O34": [4.49, 4.16, 1.5], "O35": [8.61, 10.67, 11.22], "O37": [7.42, 2.66, 3.84], "O38": [0.63, 1.0, 2.05], "O39": [8.3, 0.94, 9.23], "O41": [9.03, 6.78, 2.58], "O42": [0.99, 3.56, 6.49], "O44": [3.58, 9.87, 1.84], "O47": [9.72, 11.36, 3.08], "O50": [8.49, 4.89, 10.18], "O52": [1.84, 8.3, 9.76], "O53": [10.8, 8.04, 7.56], "O54": [10.45, 6.55, 9.63], "O58": [6.59, 3.38, 11.19], "O59": [7.86, 2.03, 1.3], "O61": [9.9, 2.15, 2.91], "O62": [0.09, 10.74, 7.4], "O63": [9.25, 9.21, 1.67], "O65": [0.99, 3.3, 9.17], "O67": [11.2, 5.38, 2.22], "O68": [4.81, 2.63, 3.62], "O71": [1.23, 2.68, 11.75], "Si73": [8.45, 8.26, 2.67], "Si74": [10.81, 0.84, 3.29], "Si77": [10.22, 10.73, 11.12], "Si78": [1.75, 1.39, 1.0], "Si85": [8.48, 2.77, 2.6], "Si92": [0.24, 3.25, 10.62], "Si96": [0.94, 9.08, 3.85], "Si100": [1.14, 5.99, 2.99], "Si104": [7.46, 11.67, 10.68], "Si105": [10.36, 10.34, 2.03], "As108": [0.57, 3.52, 4.75]}}], "notes_on_the_results": {"warnings": ["HSE06 often shares a hole between two O in silica, as at five of our six sites of Al there, where spin resonance finds it on one."]}}